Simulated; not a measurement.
{"formula": "ThRhSb", "space_group": "F-43m", "property": "Pockels effect", "method": {"name": "r²SCAN perturbation theory for χ⁽²⁾, the Raman tensors and the Born charges, and r²SCAN+rVV10 finite displacements for the vibrations at Γ, in a clamped cell at 0 K and at low optical frequency", "program": "The DFT code, with our own scripts for combining those by Veithen, Gonze and Ghosez's formula", "known_error": "In our tests on three crystals whose gaps in r²SCAN are under 1.5 eV, CdSe's r was 0.9 times the measured one, GaAs's 1.4 times, and CuCl's had the wrong sign."}, "notes": ["r is in Voigt's notation, with x, y and z along a, b and c. Symmetry gives the entries that aren't listed, and all change sign in the inverted crystal.", "Each largest value is over all polarisations of the light and directions of the field. The field's sense, which isn't given, is the one that makes r positive, and its parts' signs follow that.", "A field E changes the refractive index n by −n³rE/2.", "A direction in square brackets is a lattice vector's.", "The tests that give the known error had no compound of Th.", "The values leave out spin–orbit coupling.", "The remaining notes are on the crystal's structure and ground state.", "Without spin–orbit coupling, a narrow gap in r²SCAN+rVV10 of a compound of Sb, Te, Hg or Tl can be too wide as well as too narrow."], "structure": {"cell": {"a": 6.679}, "sites": [["Th", "4a", 0, 0, 0], ["Rh", "4c", 0.25, 0.25, 0.25], ["Sb", "4b", 0.5, 0.5, 0.5]], "relaxed_in": "r²SCAN+rVV10", "starting_structure": "a calculated one from the Materials Project"}, "values": {"largest_r_pm_per_V": 0.96, "largest_n3r_pm_per_V": 73.0, "largest_n3r_over_the_permittivity_along_the_field_pm_per_V": 2.89, "of_the_largest_r": {"light_polarised": "along [111]", "field": "along [111]", "electrons_part_pm_per_V": -1.56, "ions_part_pm_per_V": 2.52, "clamped_permittivity_along_the_field": 25.3, "vibrations_that_give_most": [{"frequency_cm-1": 121, "part_pm_per_V": 2.32, "kinetic_energy": "73% on Rh and 22% on Sb"}]}, "r_pm_per_V": {"r41": -0.83}, "electrons_parts_pm_per_V": {"r41": 1.35}, "ions_parts_pm_per_V": {"r41": -2.18}, "refractive_index": 4.24}, "ground_state": {"method": "r²SCAN+rVV10", "program": "dft", "energy_above_hull_meV_per_atom": 0, "magnetic_order": "none"}, "notes_on_the_results": {"notes": ["The electrons' response keeps r²SCAN's own gap, which is about 0.9 eV on its k-mesh, though a mesh can miss the band edges. The cell is clamped, as above its acoustic resonances, so the part that a piezoelectric strain adds is left out.", "The product n³r is largest for about the same light and field as r.", "The ratio of n³r to the clamped permittivity along the field is largest for about the same light and field as r."]}, "run_times": {"this_property": ["r²SCAN DFPT Raman tensors and χ⁽²⁾ with their ground state (3 atoms, 5×5×5 k-mesh, 8×8×8 k-mesh for the density and further k-points of its own for the field's response): 70 s on 16 vCPUs (AMD EPYC).", "r²SCAN+rVV10 finite-difference Γ-point phonons with their ground state (3 atoms, 7×7×7 k-mesh): 23 s on 4 vCPUs (AMD EPYC).", "r²SCAN DFPT permittivity and Born charges with their ground state (3 atoms, 7×7×7 k-mesh, further k-points of its own for the field's response): 23 s on 4 vCPUs (AMD EPYC).", "Together these used 22 vCPU-minutes."]}}